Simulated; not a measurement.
{"formula": "BaCoZnP", "space_group": "P4/nmm", "property": "Bader charges", "method": {"name": "r²SCAN+rVV10, with Bader's analysis of the density", "program": "our DFT code", "known_error": "In our tests on over 100 crystals, our DFT code's and VASP's mean charges of an element differed by 0.01 e in the median, and by about 0.3 e at most, in perchlorates, where our DFT code's match a calculation with all the electrons."}, "notes": ["A Bader charge is not an oxidation state: in a salt it's usually smaller, and in an alloy it also counts how the atoms share the space.", "Our own script averages the atoms' charges, and gives any maximum of the density on a bond between two like atoms of a non-metal or metalloid to those atoms.", "Electrons between the atoms, as in an electride, count as an atom's unless the density has a maximum there.", "The remaining notes are on the crystal's structure and ground state.", "r²SCAN puts the magnetic metals Cr, Fe and Co too low in energy beside many of their compounds, so one that has been made can seem unstable, most of all where that element is among its competing phases.", "r²SCAN+rVV10 can give a metal moments that are too large, or that the real one lacks, and can choose the wrong order."], "caution": "The crystal's structure or ground state is in some doubt; see the notes after the results.", "values": {"mean_charges_e": {"Ba": 1.15, "Co": 0.12, "Zn": -0.37, "P": -0.9}, "mean_basin_volumes_Å3": {"Ba": 27.8, "Co": 11.6, "Zn": 25.8, "P": 20.6}}, "structure": {"origin_choice": 2, "cell": {"a": 3.781, "c": 11.997}, "sites": [["Ba", "2c", 0.25, 0.25, 0.2416], ["Co", "2a", 0.75, 0.25, 0], ["Zn", "2b", 0.75, 0.25, 0.5], ["P", "2c", 0.25, 0.25, 0.9061]], "relaxed_in": "r²SCAN+rVV10", "starting_structure": "a calculated one from the Alexandria database"}, "ground_state": {"method": "r²SCAN+rVV10", "program": "our DFT code", "energy_above_hull_meV_per_atom": 142, "magnetic_order": "ferromagnetic", "kind_of_order_is_decided_in_this_method": false}, "notes_on_the_results": {"notes": ["The remaining notes are on the crystal's structure and ground state.", "The magnetic order is undecided, since the lowest states are too close to rank with confidence."]}, "run_times": {"this_property": ["Our DFT code, r²SCAN+rVV10 single point with Bader charges (8 atoms, 676 k-points, spin-polarised): 23 s on 16 vCPUs (AMD EPYC)."]}}